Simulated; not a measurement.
{"formula": "AgSn2GeTe4", "space_group": "P2/m", "property": "Bader charges", "method": {"name": "r²SCAN+rVV10, with Bader's analysis of the density", "program": "our DFT code", "known_error": "In our tests on over 100 crystals, our DFT code's and VASP's mean charges of an element differed by 0.01 e in the median, and by about 0.3 e at most, in perchlorates, where our DFT code's match a calculation with all the electrons."}, "notes": ["A Bader charge is not an oxidation state: in a salt it's usually smaller, and in an alloy it also counts how the atoms share the space.", "Our own script averages the atoms' charges, and gives any maximum of the density on a bond between two like atoms of a non-metal or metalloid to those atoms.", "Electrons between the atoms, as in an electride, count as an atom's unless the density has a maximum there.", "The values leave out spin–orbit coupling."], "structure": {"cell": {"a": 7.43, "b": 4.283, "c": 7.46, "beta": 109.65}, "sites": [["Ag", "1a", 0, 0, 0], ["Sn", "1e", 0.5, 0.5, 0], ["Sn", "1g", 0.5, 0, 0.5], ["Ge", "1f", 0, 0.5, 0.5], ["Te", "2m", 0.2355, 0, 0.743], ["Te", "2n", 0.2355, 0.5, 0.2462]], "relaxed_in": "r²SCAN+rVV10", "starting_structure": "a calculated one from the Alexandria database"}, "values": {"mean_charges_e": {"Ag": 0.2, "Sn": 0.7, "Ge": 0.42, "Te": -0.51}, "mean_basin_volumes_Å3": {"Ag": 20.7, "Sn": 24.1, "Ge": 20.1, "Te": 33.6}}, "ground_state": {"method": "r²SCAN+rVV10", "program": "our DFT code", "energy_above_hull_meV_per_atom": 20, "magnetic_order": "none"}, "run_times": {"this_property": ["Our DFT code, r²SCAN+rVV10 single point with Bader charges (8 atoms, 384 k-points): 12 s on 16 vCPUs (AMD EPYC)."]}}